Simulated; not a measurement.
{"formula": "C14H18N6", "space_group": "P-1", "property": "spin–orbit splittings at the band edges", "method": {"name": "r²SCAN with spin–orbit coupling", "program": "dft", "known_error": "In our tests on 11 semiconductors with no atom heavier than tellurium, r²SCAN's split-off energies were typically 5% under the measured ones (in Carrier and Wei, arXiv:cond-mat/0403409), while its gaps are usually too narrow, and its spin splittings have had only one test against measurement (Sakano et al., arXiv:1205.3005)."}, "notes": ["The bands, and so the gap, were made self-consistent with spin–orbit coupling, with no atom moved.", "The crystal has an inversion, which with time reversal keeps every level twofold, so no band's spins are split.", "Coordinates of k are in the reciprocal axes of the conventional cell.", "The remaining notes are on the crystal's structure and ground state.", "In a crystal of molecules, the gap in r²SCAN+rVV10 was typically 35 to 45% narrower than by G₀W₀ in our tests."], "values": {"r²SCAN_gap_without_the_coupling_eV": 3.98, "r²SCAN_gap_with_the_coupling_eV": 3.98, "valence_top_at": "zone-boundary point k = (0.5, 0, 0.5)", "conduction_bottom_at": "Γ", "valence_spin_splitting_meV": 0, "valence_spin_splitting_coefficient_α_eV_Å": 0, "conduction_spin_splitting_meV": 0, "conduction_spin_splitting_coefficient_α_eV_Å": 0}, "structure": {"cell": {"a": 6.557, "b": 6.95, "c": 7.467, "alpha": 77.98, "beta": 67.3, "gamma": 78.71}, "sites": [["C", "2i", 0.0133, 0.2187, 0.1879], ["C", "2i", 0.0879, 0.1615, 0.8432], ["C", "2i", 0.1558, 0.878, 0.0884], ["C", "2i", 0.1633, 0.1019, 0.0214], ["C", "2i", 0.2275, 0.8226, 0.7481], ["C", "2i", 0.2404, 0.0444, 0.6782], ["C", "2i", 0.3056, 0.7604, 0.9224], ["H", "2i", 0.0241, 0.3773, 0.1371], ["H", "2i", 0.0706, 0.1783, 0.3119], ["H", "2i", 0.0962, 0.3207, 0.7924], ["H", "2i", 0.1948, 0.0914, 0.5482], ["H", "2i", 0.3002, 0.601, 0.9749], ["H", "2i", 0.3365, 0.1304, 0.9725], ["H", "2i", 0.3368, 0.738, 0.6305], ["H", "2i", 0.411, 0.0758, 0.637], ["H", "2i", 0.4783, 0.7882, 0.8775], ["N", "2i", 0.2397, 0.8256, 0.2556], ["N", "2i", 0.2509, 0.6513, 0.3284], ["N", "2i", 0.2698, 0.4942, 0.4083]], "relaxed_in": "r²SCAN+rVV10", "starting_structure": "a measured one from the Crystallography Open Database"}, "ground_state": {"method": "r²SCAN+rVV10", "program": "dft", "energy_above_hull_meV_per_atom": 236, "magnetic_order": "none"}, "notes_on_the_results": {"notes": ["Without the coupling, neither edge is a threefold level that lies clear of the other bands, so no split-off energy is given."]}, "run_times": {"this_property": ["r²SCAN single point, 2 runs (38 atoms): 6 s (36 k-points) and 12 s (144 k-points) on 16 vCPUs (AMD EPYC).", "r²SCAN single point with band energies, 2 runs (38 atoms, 36 k-points): 9 s (bands at 139 k-points) and 10 s (bands at 67 k-points) on 16 vCPUs (AMD EPYC).", "r²SCAN+SOC single point with band energies (38 atoms, 36 k-points, with a search for the band edges over many further k-points): 14 s on 16 vCPUs (AMD EPYC).", "Together these used 14 vCPU-minutes."]}}